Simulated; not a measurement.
{"formula": "CsAu", "space_group": "Pm-3m", "property": "relaxed structure and ground state", "method": {"name": "HSEsol", "program": "dft", "in_general": "The crystal is relaxed with density functional theory in a plane-wave PAW code, using HSEsol, a hybrid of PBEsol with a quarter of exact exchange at short range, with spin. DFT starts from a learned potential's guess (PET-MAD or PET-OMat) where that lies near the starting structure, and from the starting structure too where the guess goes far. A few collinear magnetic orders are tried wherever a moment survives, and the relaxation keeps the starting symmetry unless such an order lowers it. All this is at 0 K, for perfectly ordered crystals, without zero-point energy, spin–orbit coupling, a Hubbard U or long-range dispersion forces. Here r²SCAN relaxes each crystal first and searches its magnetic orders. HSEsol then relaxes it again on a coarser k-mesh, and its energy is corrected to the usual mesh by the change that r²SCAN shows between the two. In HSE06, where we tested it, that leaves an error of about 2 meV per atom in an insulator, and up to 20 in a metal. Where both functionals give a crystal no moments and a gap of over 0.15 eV, and r²SCAN shows that the coarser mesh displaces its structure, that is corrected in the same way.", "caveats": ["HSEsol keeps HSE06's screening length, which HSE06's authors chose partly by its agreement with 13 solids' measured band gaps, and this crystal may have been among them."]}, "structure": {"cell": {"a": 4.223}, "sites": [["Cs", "1a", 0, 0, 0], ["Au", "1b", 0.5, 0.5, 0.5]], "relaxed_in": "HSEsol", "starting_structure": "a measured one from the Crystallography Open Database", "before_relaxation": {"space_group": "Pm-3m", "cell": {"a": 4.258}, "sites": [["Cs", "1a", 0, 0, 0], ["Au", "1b", 0.5, 0.5, 0.5]]}}, "values": {"volume_Å3_per_atom": 37.65, "density_g_per_cm3": 7.28, "formation_energy_eV_per_atom": -0.169, "band_gap_eV": 1.05, "least_direct_gap_eV": 1.67, "magnetic_order": "none"}, "measured": ["Measured at 293 K: a = 4.258 Å (Zachwieja, Zeitschrift für anorganische und allgemeine Chemie 619, 1095, 1993; COD 1517937). The relaxed volume is 2.5% smaller."], "notes_on_the_results": {"notes": ["Relaxed CsAu: space group Pm-3m, 2 atoms in the primitive cell, 37.65 Å³ per atom, 7.28 g/cm³", "Neighbours: Cs has 8 Au at 3.66 Å and 6 Cs at 4.22 Å. Au has 8 Cs at 3.66 Å [cube].", "Formation energy: −0.169 eV per atom, from bcc Cs (space group Im-3m) and fcc Au (space group Fm-3m).", "Magnetism: no moments.", "r²SCAN had relaxed the crystal to 39.05 Å³ per atom.", "Band gap (HSEsol): 1.05 eV, indirect, from R to X. The least direct gap is 1.67 eV, at R. On this structure r²SCAN's gap is 1.27 eV, and its least direct gap is 1.78 eV."]}, "run_times": {"this_calculation": ["r²SCAN single point, 3 runs (2 atoms): from 1 s (54 k-points) to 2 s (500 k-points) on 4 vCPUs (AMD EPYC), summing to 5 s.", "r²SCAN relaxation, 2 runs (2 atoms, 4 steps): 8 s (108 k-points) and 9 s (500 k-points) on 4 vCPUs (Intel Xeon).", "HSEsol relaxation (2 atoms, 54 k-points, 4 steps): 33 s on 16 vCPUs (AMD EPYC).", "r²SCAN single point with band energies, 2 runs (2 atoms, 128 k-points): 1 s (bands at 50 k-points) and 1 s (bands at 5 k-points) on 4 vCPUs (AMD EPYC).", "HSEsol single point (2 atoms, 256 k-points): 5 s on 16 vCPUs (AMD EPYC).", "Together these used 12 vCPU-minutes."]}}